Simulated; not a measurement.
{"formula": "TiNb2Mo", "space_group": "P4/mmm", "property": "Bader charges", "method": {"name": "r²SCAN, with Bader's analysis of the density", "program": "our DFT code", "known_error": "In our tests on over 100 crystals, our DFT code's and VASP's mean charges of an element differed by 0.01 e in the median, and by about 0.3 e at most, in perchlorates, where our DFT code's match a calculation with all the electrons."}, "notes": ["A Bader charge is not an oxidation state: in a salt it's usually smaller, and in an alloy it also counts how the atoms share the space.", "Our own script averages the atoms' charges, and gives any maximum of the density on a bond between two like atoms of a non-metal or metalloid to those atoms.", "Electrons between the atoms, as in an electride, count as an atom's unless the density has a maximum there."], "caution": "The crystal's structure or ground state is in some doubt; see the notes after the results.", "structure": {"cell": {"a": 3.219, "c": 6.609}, "sites": [["Ti", "1a", 0, 0, 0], ["Nb", "2h", 0.5, 0.5, 0.2631], ["Mo", "1b", 0, 0, 0.5]], "relaxed_in": "r²SCAN", "starting_structure": "a calculated one from the Alexandria database"}, "values": {"mean_charges_e": {"Ti": 0.8, "Nb": -0.06, "Mo": -0.69}, "mean_basin_volumes_Å3": {"Ti": 12.7, "Nb": 18.6, "Mo": 18.6}}, "ground_state": {"method": "r²SCAN", "program": "our DFT code", "energy_above_hull_meV_per_atom": 42, "magnetic_order": "antiferromagnetic", "kind_of_order_is_decided_in_this_method": false}, "notes_on_the_results": {"notes": ["The remaining notes are on the crystal's structure and ground state.", "Another structure of this formula, one from Alexandria in space group Immm, lies 26 meV per atom below the crystal.", "The magnetic order is undecided, since the lowest states are too close to rank with confidence. DFT often gives a metal weak moments that the real one lacks, so this one's may not be real."]}, "run_times": {"this_property": ["Our DFT code, r²SCAN single point with Bader charges (8 atoms, 1,728 k-points, spin-polarised): 44 s on 16 vCPUs (Intel Xeon)."]}}